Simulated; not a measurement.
{"film": "amorphous ZrSiO₄", "guest": "Ni", "charge": "+2", "method": "Plane-wave PAW DFT in our DFT code, at Γ, in fixed periodic cells with one added atom of the guest. Many starts were proposed by a learned potential, and r²SCAN found every structure here, with a cutoff of 330 eV, coarse grids and a held total spin. Energies are single points at those structures, with a free spin and the program's search for lower electronic states, in r²SCAN, r²SCAN+rVV10 and PBEsol at 570 eV, and in HSE06 and DD-PBE0 at 510 eV. (The cutoffs are smooth, and the program's warnings quote their upper ends, 10% higher.) Another method may prefer another site, spin or path than r²SCAN's. DD-PBE0 is PBE0 with 1/ε∞ of exact exchange, here 0.3. A full shell with a wide gap was tested for a magnetic state only in r²SCAN. There is no spin–orbit coupling, and no thermal or zero-point term. A cell's highest filled and lowest empty Kohn–Sham levels are given where they lie at the guest, shifted for its images, which can put them outside the gap.", "cells": "The film is modelled by 6 periodic cells, with no surface, which were chosen from 8 for a low energy, a wide gap and few dangling bonds. First the learned potential PET-MAD-S 1.6 quenched them from the melt at a median rate of about 70 K/ps, with springs to keep hot anions from pairing. r²SCAN, in an earlier build of our DFT code, then aged each by keeping whichever of over 100 local disturbances lowered it, and r²SCAN+rVV10 relaxed it to zero stress. This record uses 2 of them.", "check_against_measurements": "This film and charge haven't been checked. In the method's main check, which it missed, singly charged ions' barriers in SiO₂ and As₂Se₃ were about a quarter too low. Six looser comparisons were from 56% too low to 31% too high, and four disputed or doubtful measurements were missed by factors of 2 to 9.", "known_errors": "Cells' barriers scatter by a median 21% of their mean. A missed chain leaves a barrier too high, and a missed site too low. Searched twice as hard from another seed, 11 barriers under 2.8 eV moved by a mean of 7% (37% at worst). Higher ones are usually too high: 11 moved by a mean of 12% (39% at worst), mostly downwards. The RPA, at r²SCAN's structures, differed from 113 full shells' barriers by a mean of 4%, and VASP's r²SCAN from 14 barriers by 1%. In cells four times as large, 9 barriers at charge +1 moved by a mean of 1.4%, and 3 other saddles weren't found again. Real films have rarer and deeper traps, and other defects, than a few small cells do.", "film_alone": {"atoms_in_a_cell": {"O": 72, "Si": 18, "Zr": 18}, "density_g_per_cm3": 3.84, "r²SCAN_permittivity_at_Γ_as_a_median_of_three_cells": {"static": 10.43, "optical": 3.29}, "gap_at_Γ_eV": {"r²SCAN": 4.34, "r²SCAN+rVV10": 4.32, "PBEsol": 3.81, "HSE06": 5.51, "DD-PBE0": 6.78}}, "definitions": "A cell's barrier is the highest top on the lowest chain of hops found that takes the guest from its lowest site to a site at least 10 Å away, and counts from the lowest site. The search, in r²SCAN, pulled the guest from the low sites in many directions, ran elastic bands between some of them, converged the saddles that mattered, and relaxed to both sides of each. The other methods were run only at the first site and r²SCAN's one or two highest tops, so they can miss their own highest. It's that atom's own barrier, with no field and no other defect. The charge is the whole cell's, and the barrier has no correction for its images. The film's strain energy is that of its atoms as they stand, with the guest taken away, over the untouched film. Its lasting change compares the last site with the first, each emptied and relaxed. Two of the film's atoms count as bonded up to 0.33 Å over their covalent radii's sum, unless both are Si, Ge, B or P and they share two or more N, O or C neighbours. A bond is listed as broken or made only if their distance also changes by over 0.5 Å, and a metal's contacts with metals, Si or Ge aren't listed.", "this_charge's_mean_energy_over_the_stablest_at_mid-gap_eV": {"r²SCAN": 0.0, "HSE06": 0.0}, "mean_barrier_eV": {"r²SCAN": 1.96, "r²SCAN+rVV10": 1.96, "PBEsol": 1.76, "HSE06": 1.98, "DD-PBE0": 2.01}, "methods_spread_percent_of_r²SCAN's": 13, "methods_agree_on_the_cells'_order": true, "rates": {"about": "log₁₀ of the rate a second of such a move, from each method's mean barrier, with an assumed prefactor of 10¹³ a second, no field, and the film and the charge unchanged. An error of 0.2 eV is 1.5 powers of ten at 400 °C.", "100 °C": {"r²SCAN": -13.5, "r²SCAN+rVV10": -13.5, "PBEsol": -10.8, "HSE06": -13.7, "DD-PBE0": -14.1, "r²SCAN's_slowest_and_fastest_cells": [-13.7, -13.3]}, "400 °C": {"r²SCAN": -1.7, "r²SCAN+rVV10": -1.7, "PBEsol": -0.2, "HSE06": -1.8, "DD-PBE0": -2.0, "r²SCAN's_slowest_and_fastest_cells": [-1.8, -1.6]}}, "by_cell": {"cell 1": {"search": "5 paths that a learned potential proposed, 247 pulls and 15 bands met 91 sites and 23 converged saddles, in 7,729 force calls, of which the last 3,857 gained little or nothing.", "barrier_eV": {"r²SCAN": 1.94, "r²SCAN+rVV10": 1.95, "PBEsol": 1.73, "HSE06": 1.94, "DD-PBE0": 1.96}, "r²SCAN": {"lowest_site": {"film's_bonds_changed": {"broken": {"Zr–O": 1}, "made": {"Zr–O": 3}}, "neighbours_Å": "O 1.94, O 2.01, O 2.08, O 2.08, O 2.10", "guest's_Bader_charge_e": 1.31, "cell's_moment_μB": 2.0, "guest's_Hirshfeld_moment_μB": 1.68, "highest_filled_level": {"over_the_film's_valence_edge_eV": 0.06, "share_on_the_guest": 0.63}, "lowest_empty_level": {"over_the_film's_valence_edge_eV": 2.69, "share_on_the_guest": 0.83}, "film's_strain_energy_eV": 2.31, "atoms_within_3.6_Å_of_the_guest_xyz": "O 0.65 1.28 1.31; O -0.03 -1.89 0.69; O -1.93 0.06 0.79; O 1.77 0.61 -0.91; O -0.28 -0.39 -2.05; Si 1.22 0.17 -2.38; Zr -1.14 1.86 2.27; Si 0.72 -3.07 -0.14; Zr 2.54 1.77 0.79; Zr -1.63 -1.84 2.13; O 2.08 -2.44 -0.71; Si -3.30 -0.20 -0.15; O -2.90 -1.29 -1.30; O -1.29 3.17 0.52; Zr -1.48 -2.03 -2.46; O -1.11 -0.09 3.37"}, "highest_top": {"distance_from_the_lowest_site_Å": 10.5, "film's_bonds_changed_since_then": {"broken": {"Zr–O": 2}, "made": {"Zr–O": 1}}, "neighbours_Å": "O 1.94, O 1.96, O 2.03, O 2.03, O 2.46", "guest's_Bader_charge_e": 1.27, "cell's_moment_μB": 2.0, "guest's_Hirshfeld_moment_μB": 1.64, "highest_filled_level": {"over_the_film's_valence_edge_eV": -0.53, "share_on_the_guest": 0.58}, "lowest_empty_level": {"over_the_film's_valence_edge_eV": 1.94, "share_on_the_guest": 0.77}, "film's_strain_energy_eV": 2.3, "atoms_within_3.6_Å_of_the_guest_xyz": "O -0.97 0.29 -1.66; O 0.70 1.46 1.10; O -1.70 0.88 0.67; O 0.70 -1.34 1.36; O 0.95 -1.88 -1.26; Si 1.80 -1.66 0.15; Si -2.38 0.60 -0.87; O 2.61 -0.32 -0.07; Si -0.84 2.02 1.53; O 1.54 1.49 -1.81; O -1.54 -2.27 0.70; Si -0.63 -2.13 2.02; Zr 0.77 -0.27 -2.90; Si 2.02 2.11 1.88; O -3.40 -0.61 -0.95"}, "hops": [{"top_eV": 1.65, "neighbours_at_the_top_Å": "O 1.89, O 1.89, O 2.03, O 2.05", "next_site_eV": 1.43, "neighbours_there_Å": "O 2.00, O 2.04, O 2.11, O 2.13, O 2.22, O 2.29", "guest_moves_Å": 3.4, "film's_largest_move_Å": 0.7, "lesser_sites_passed": 5}, {"top_eV": 1.66, "neighbours_at_the_top_Å": "O 1.89, O 1.96, O 1.97, O 2.03", "next_site_eV": 1.29, "neighbours_there_Å": "O 1.93, O 2.05, O 2.07, O 2.15, O 2.38, O 2.38", "guest_moves_Å": 1.5, "film's_largest_move_Å": 0.8, "lesser_sites_passed": 1}, {"top_eV": 1.53, "neighbours_at_the_top_Å": "O 1.94, O 2.00, O 2.00, O 2.05", "next_site_eV": 0.98, "neighbours_there_Å": "O 1.95, O 1.95, O 2.02, O 2.12", "guest_moves_Å": 1.4, "film's_largest_move_Å": 0.9, "lesser_sites_passed": 1}, {"top_eV": 1.68, "neighbours_at_the_top_Å": "O 1.97, O 2.02, O 2.48", "next_site_eV": 1.01, "neighbours_there_Å": "O 2.04, O 2.08, O 2.09, O 2.15, O 2.17", "guest_moves_Å": 2.5, "film's_largest_move_Å": 0.6, "lesser_sites_passed": 2}, {"top_eV": 1.62, "top_is": "the highest point of a pull or a band, as no saddle converged", "neighbours_at_the_top_Å": "O 1.98, O 1.99, O 2.02, O 2.27", "next_site_eV": 0.53, "neighbours_there_Å": "O 1.98, O 1.99, O 2.03, O 2.07, O 2.14", "guest_moves_Å": 1.9, "film's_largest_move_Å": 0.7, "lesser_sites_passed": 1}, {"top_eV": 1.94, "neighbours_at_the_top_Å": "O 1.94, O 1.96, O 2.03, O 2.03, O 2.46", "next_site_eV": 1.5, "neighbours_there_Å": "O 1.90, O 1.95, O 1.97, O 2.05, O 2.21", "guest_moves_Å": 3.7, "film's_largest_move_Å": 0.9, "lesser_sites_passed": 4}], "film's_bonds_changed_at_the_end": {"broken": {"Zr–O": 1}, "made": {"Zr–O": 1}}, "lasting_change_in_the_film_eV": 0.0}}, "cell 2": {"search": "266 pulls and 8 bands met 119 sites and 19 converged saddles, in 7,574 force calls, of which the last 4,018 gained little or nothing.", "barrier_eV": {"r²SCAN": 1.98, "r²SCAN+rVV10": 1.96, "PBEsol": 1.79, "HSE06": 2.02, "DD-PBE0": 2.06}, "r²SCAN": {"lowest_site": {"film's_bonds_changed": "none", "neighbours_Å": "O 1.83, O 1.95, O 1.96, O 2.10", "guest's_Bader_charge_e": 1.32, "cell's_moment_μB": 2.0, "guest's_Hirshfeld_moment_μB": 1.71, "highest_filled_level": {"over_the_film's_valence_edge_eV": -0.38, "share_on_the_guest": 0.56}, "lowest_empty_level": {"over_the_film's_valence_edge_eV": 1.89, "share_on_the_guest": 0.86}, "film's_strain_energy_eV": 2.2, "atoms_within_3.6_Å_of_the_guest_xyz": "O -0.86 0.39 1.57; O 0.75 -0.31 -1.77; O 0.45 1.86 -0.42; O 1.95 0.00 0.77; Zr 2.33 0.98 -1.16; Si -0.54 -0.47 -2.73; O -1.59 -1.43 -1.98; Zr 0.60 0.63 2.95; Si 0.45 3.08 0.62; O -1.22 0.88 -3.25; O 1.20 2.71 2.01"}, "highest_top": {"distance_from_the_lowest_site_Å": 6.5, "film's_bonds_changed_since_then": {"broken": {"Zr–O": 1}}, "neighbours_Å": "O 1.96, O 2.04, O 2.06, O 2.10, O 2.47", "guest's_Bader_charge_e": 1.28, "cell's_moment_μB": 2.0, "guest's_Hirshfeld_moment_μB": 1.65, "lowest_empty_level": {"over_the_film's_valence_edge_eV": 1.3, "share_on_the_guest": 0.84}, "film's_strain_energy_eV": 2.66, "atoms_within_3.6_Å_of_the_guest_xyz": "O 1.21 -0.85 1.29; O -1.67 -0.06 -1.16; O 0.16 -1.61 -1.26; O -0.42 1.99 -0.53; O -0.44 0.95 2.23; Si -1.97 1.46 -0.65; Si 0.16 -0.52 2.56; Si -0.77 -0.83 -2.37; O -1.05 -1.57 2.32; Si 2.70 -1.16 0.60; O 3.04 0.26 -0.03; O -2.72 1.43 0.80; O 0.12 0.20 -3.20; O 1.56 2.68 1.32; O 2.51 -2.48 -0.31"}, "hops": [{"top_eV": 1.05, "neighbours_at_the_top_Å": "O 1.97, O 2.03, O 2.05", "next_site_eV": 0.68, "neighbours_there_Å": "O 1.95, O 1.97, O 1.99", "guest_moves_Å": 3.3, "film's_largest_move_Å": 1.3, "lesser_sites_passed": 4}, {"top_eV": 0.98, "neighbours_at_the_top_Å": "O 1.90, O 1.99, O 2.00", "next_site_eV": 0.79, "neighbours_there_Å": "O 1.90, O 1.99, O 2.03, O 2.10", "guest_moves_Å": 1.5, "film's_largest_move_Å": 0.4}, {"top_eV": 1.18, "top_is": "the highest point of a pull or a band, as no saddle converged", "neighbours_at_the_top_Å": "O 1.88, O 1.93, O 1.94", "next_site_eV": 0.69, "neighbours_there_Å": "O 1.96, O 1.99, O 2.05, O 2.06, O 2.27", "guest_moves_Å": 2.9, "film's_largest_move_Å": 1.2, "lesser_sites_passed": 3}, {"top_eV": 1.98, "neighbours_at_the_top_Å": "O 1.96, O 2.04, O 2.06, O 2.10, O 2.47", "next_site_eV": 0.55, "neighbours_there_Å": "O 1.95, O 1.99, O 2.02, O 2.07, O 2.12", "guest_moves_Å": 3.0, "film's_largest_move_Å": 0.6, "lesser_sites_passed": 1}, {"top_eV": 1.47, "neighbours_at_the_top_Å": "O 1.94, O 1.95, O 2.01, O 2.08", "next_site_eV": 1.14, "neighbours_there_Å": "O 1.97, O 1.99, O 2.03, O 2.10, O 2.14, O 2.43", "guest_moves_Å": 2.6, "film's_largest_move_Å": 0.6, "lesser_sites_passed": 2}, {"top_eV": 1.66, "neighbours_at_the_top_Å": "O 1.92, O 1.92, O 1.99, O 2.00", "next_site_eV": 1.43, "neighbours_there_Å": "O 1.95, O 1.97, O 1.99, O 2.12, O 2.12", "guest_moves_Å": 1.1, "film's_largest_move_Å": 0.8, "lesser_sites_passed": 1}], "film's_bonds_changed_at_the_end": {"broken": {"Zr–O": 2}, "made": {"Zr–O": 2}}, "lasting_change_in_the_film_eV": 0.22}}}, "run_times": ["further relaxations at one charge, in r²SCAN at the searches' cutoff, in our DFT code, 2 runs (109 atoms): 166 to 180 s each on one H100.", "a stretch of the search for hops, in r²SCAN at the searches' cutoff, in our DFT code, 3 runs (109 atoms): 1,084 to 2,393 s each on one H100.", "searches for saddles and their ends with a learned potential, and not DFT, 2 runs (109 atoms): 360 to 388 s each on one shared H100.", "saddles from proposed paths, in r²SCAN at the searches' cutoff, in our DFT code (109 atoms): 243 s on one H100.", "bands that could complete a lower chain, in r²SCAN at the searches' cutoff, in our DFT code, 2 runs (109 atoms): 51 to 93 s each on one H100.", "single points in r²SCAN, with the search for lower states, in our DFT code, 7 runs (108 to 109 atoms): 89 to 1,120 s each on 8 vCPUs (AMD EPYC 9755, Intel Xeon 6975P-C).", "single points in r²SCAN, then r²SCAN+rVV10, then PBEsol, with the search for lower states, in our DFT code, 4 runs (109 atoms): 213 to 281 s each on 8 vCPUs (AMD EPYC 9755).", "single points in HSE06, then DD-PBE0, with the search for lower states, in our DFT code, 4 runs (109 atoms): 35 to 47 s each on one H100.", "relaxations of the film with the guest taken out, in r²SCAN at the searches' cutoff, in our DFT code, 2 runs (108 atoms): 206 to 274 s each on 4 vCPUs (AMD EPYC 9755)."]}